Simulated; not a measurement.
{"formula": "AuNb2S4", "space_group": "P3m1", "property": "relaxed structure and formation energy", "method": {"name": "r²SCAN+rVV10", "program": "dft", "known_error": "On layered crystals in our tests, it missed measured formation enthalpies by 0.08 eV per atom and volumes by 1.9% on average. Its competing phases and elements may have used any of our builds. Put on one zero, their energies agreed within 0.13 meV per atom in nine of ten, but about one magnetic run in fifty ended in another state."}, "notes": ["A learned potential took the relaxation's first steps, and DFT finished it. No distortion of lower symmetry was looked for, except any that an order of spins or orbitals brings, so the crystal may be unstable against one.", "The values with spin–orbit coupling rest on a further run, with no atom moved. All the others leave it out.", "The hull is built from a list of measured and predicted phases of these elements, in the same method. Most of those were relaxed by a learned potential and then loosely by DFT, which in a few left the potential's cell as it was.", "In our tests the cohesive energies of 22 transition metals missed by 0.4 eV per atom on average, and a compound carries its elements' errors in proportion.", "The states at the Fermi level are averaged over about 0.1 eV.", "A label such as Nb1 counts that element's sites, in the structure's order.", "The formation energy is relative to fcc Au, bcc Nb and orthorhombic S₈.", "Our list of phases has no other structure of this formula, so none was compared."], "structure": {"cell": {"a": 3.372, "c": 13.306}, "sites": [["Au", "1a", 0, 0, 0], ["Nb", "1a", 0, 0, 0.2578], ["Nb", "1b", "1/3", "2/3", 0.7106], ["S", "1a", 0, 0, 0.5978], ["S", "1a", 0, 0, 0.8266], ["S", "1b", "1/3", "2/3", 0.1409], ["S", "1b", "1/3", "2/3", 0.3716]], "relaxed_in": "r²SCAN+rVV10", "before_relaxation": {"source": "a guess, made by putting other elements into another crystal's structure, and relaxing or resizing it with learned potentials", "space_group": "P3m1", "cell": {"a": 3.371, "c": 13.625}, "sites": [["Au", "1a", 0, 0, 0], ["Nb", "1a", 0, 0, 0.2569], ["Nb", "1b", "1/3", "2/3", 0.7184], ["S", "1a", 0, 0, 0.6058], ["S", "1a", 0, 0, 0.8312], ["S", "1b", "1/3", "2/3", 0.1416], ["S", "1b", "1/3", "2/3", 0.3695]]}}, "values": {"formation_energy_eV_per_atom": -0.983, "energy_above_hull_meV_per_atom": 90, "cohesive_energy_eV_per_atom": 5.22, "band_gap_eV": 0.0, "states_at_fermi_level_per_eV_per_atom": 0.38, "unenhanced_sommerfeld_coefficient_mJ_per_K2_per_mol_of_atoms": 0.9, "density_g_per_cm3": 6.48, "volume_Å3_per_atom": 18.72, "magnetic_order": "none", "formation_energy_with_spin_orbit_eV_per_atom": -0.976, "band_gap_with_spin_orbit_eV": 0.0, "states_at_fermi_level_with_spin_orbit_per_eV_per_atom": 0.38, "dimensions_of_bonding": 2, "is_polar": true, "nearest_neighbours_Å": {"Au–S": 2.31, "Nb–S": 2.46}, "neighbours": {"Au": "4 S (1 at 2.31 and 3 at 2.70 Å) [AuS₄, with angles of 77 and 134°]", "Nb1 and Nb2": "6 S at 2.46 to 2.49 Å and 6 Nb at 3.37 Å [NbS₆ trigonal prism]", "S1 and S4": "3 Nb at 2.46 to 2.47 Å", "S2": "1 Au at 2.31 Å and 3 Nb at 2.48 Å", "S3": "3 Nb at 2.49 Å and 3 Au at 2.70 Å"}, "shortest_distances_of_other_pairs_Å": {"Au–Au": 3.37, "Au–Nb": 3.43}, "lowest_mixture_of_other_formulas": [{"formula": "AuNbS2", "space_group": "P6_3/mmc", "share_of_atoms": 0.571, "formation_energy_eV_per_atom": -0.958, "structure_is_by_analogy": true}, {"formula": "NbS2", "space_group": "P6_3/mmc", "share_of_atoms": 0.429, "formation_energy_eV_per_atom": -1.225, "structure_is_from": "the Materials Project"}], "energy_above_that_mixture_meV_per_atom": 90}, "notes_on_the_results": {"notes": ["Through its 4 S, Au shares a face with 1 Nb, and corners with 6 Au (Au–S–Au 77°) and 9 Nb. Through its 6 S, Nb1 shares a face with 1 Au, edges with 6 Nb, and corners with 6 Au. Through its 6 S, Nb2 shares edges with 6 Nb, and corners with 3 Au.", "The strongest bonds, judged by their lengths, form layers, and the shortest contact between those is S–S at 3.58 Å.", "The relaxed crystal is itself among the listed phases, one built by analogy with a form of AgNb₂S₄.", "Weak moments appear on a coarse mesh of k-points, but the finest leaves only a net 0.06 μB in its cell of 7 atoms, which counts as a trace."]}, "run_times": {"relaxation_and_ground_state": ["The learned potential PET-MAD, first guess at the structure, which DFT may not use (7 atoms): 8 s on 4 vCPUs (AMD EPYC).", "r²SCAN+rVV10 single point, 8 runs (7 atoms): from 10 s (324 k-points, light settings) to 17 s (324 k-points, spin-polarised, light settings) on 4 vCPUs, summing to 1.7 min.", "r²SCAN+rVV10 single point, 3 runs (spin-polarised, light settings): from 15 s (14 atoms, 144 k-points) to 57 s (28 atoms, 72 k-points) on 16 vCPUs, summing to 90 s.", "r²SCAN+rVV10 relaxation, 3 runs (7 atoms, spin-polarised): from 17 s (363 k-points, 7 steps) to 36 s (900 k-points, 6 steps) on 16 vCPUs, summing to 82 s.", "r²SCAN+rVV10 single point with band energies (7 atoms, 432 k-points, bands at 211 k-points): 8 s on 16 vCPUs (AMD EPYC).", "r²SCAN+rVV10 single point with density of states (7 atoms, 225 k-points, 1,800-point k-mesh for the density of states): 10 s on 16 vCPUs (AMD EPYC).", "r²SCAN+rVV10+SOC single point with density of states (7 atoms, 225 k-points, 1,800-point k-mesh for the density of states): 19 s on 16 vCPUs (AMD EPYC).", "Together these used 63 vCPU-minutes."]}}